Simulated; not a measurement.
{"formula": "ScSbO3", "space_group": "R3m", "property": "Pockels effect", "method": {"name": "r²SCAN perturbation theory for χ⁽²⁾, the Raman tensors, the Born charges and the vibrations at Γ, in a clamped cell at 0 K and at low optical frequency", "program": "The DFT code, with our own scripts for combining those by Veithen, Gonze and Ghosez's formula", "known_error": "In our tests on ten bulk crystals with gaps over 1.5 eV in r²SCAN, a main entry was typically 16% from the measured one and 0.6 to 1.3 times it, but three or four times off against films of AlN and GaN, and other entries were rougher."}, "notes": ["r is in Voigt's notation, with x along a and z along c. Symmetry gives the entries that aren't listed, and all change sign in the inverted crystal.", "Each largest value is over all polarisations of the light and directions of the field. The field's sense, which isn't given, is the one that makes r positive, and its parts' signs follow that.", "A field E changes the refractive index n by −n³rE/2.", "The values leave out spin–orbit coupling.", "The remaining notes are on the crystal's structure and ground state.", "The gap in r²SCAN is typically 20 to 30% too narrow, by our tests."], "values": {"largest_r_pm_per_V": 6.11, "largest_n3r_pm_per_V": 49.5, "largest_n3r_over_the_permittivity_along_the_field_pm_per_V": 5.73, "of_the_largest_r": {"light_polarised": "along c", "field": "along c", "electrons_part_pm_per_V": 1.43, "ions_part_pm_per_V": 4.67, "clamped_permittivity_along_the_field": 8.65, "vibrations_that_give_most": [{"frequency_cm-1": 429, "part_pm_per_V": 4.99, "kinetic_energy": "78% on O and 13% on Sb"}]}, "r_pm_per_V": {"r33": -6.11, "r22": -3.01, "r51": -1.93, "r13": -1.86}, "electrons_parts_pm_per_V": {"r33": -1.43, "r22": -0.62, "r51": -0.77, "r13": -0.69}, "ions_parts_pm_per_V": {"r33": -4.67, "r22": -2.39, "r51": -1.16, "r13": -1.17}, "refractive_indices_for_light_polarised": {"across c": 2.127, "along c": 2.009}}, "structure": {"cell": {"a": 5.857, "c": 7.466}, "sites": [["Sc", "3a", 0, 0, 0], ["Sb", "3a", 0, 0, 0.3939], ["O", "9b", 0.182, 0.818, 0.8879]], "relaxed_in": "r²SCAN", "starting_structure": "a calculated one from the Alexandria database"}, "ground_state": {"method": "r²SCAN", "program": "dft", "energy_above_hull_meV_per_atom": 67, "magnetic_order": "none"}, "notes_on_the_results": {"notes": ["The electrons' response keeps r²SCAN's own gap, which is about 3.9 eV on its k-mesh, though a mesh can miss the band edges. The cell is clamped, as above its acoustic resonances, so the part that a piezoelectric strain adds is left out.", "The product n³r is largest for about the same light and field as r.", "The ratio of n³r to the clamped permittivity along the field is largest for about the same light and field as r."]}, "run_times": {"this_property": ["r²SCAN DFPT Raman tensors and χ⁽²⁾ with their ground state (5 atoms, 4×4×4 k-mesh, 6×6×6 k-mesh for the density and further k-points of its own for the field's response): 19 s on 16 vCPUs (Intel Xeon).", "r²SCAN DFPT Γ-point phonons, permittivity and Born charges with their ground state (5 atoms, 112 k-points, further k-points of its own for the field's response): 30 s on 4 vCPUs (Intel Xeon).", "Together these used 7.1 vCPU-minutes."]}}